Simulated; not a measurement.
{"what": "Modifying a surface, as before an etch: added HCl, on bare hexagonal La₂O₃(0001)", "coverage": "4 HCl molecules in the cell, which is 3.3 per nm², or 4/9 for each (1×1) cell of the unreconstructed face", "series": "The coverage changes, through 1, 2, 4, 7, 9 and 14 in the cell.", "method": "Plane-wave PAW DFT in our DFT code, with a smooth cutoff centred on 570 eV, a Γ-centred 2×2 mesh, a dipole correction, and Gaussian smearing of 0.02 eV, extrapolated to zero. Slabs and gases were relaxed in r²SCAN+rVV10. RPBE, rev-vdW-DF2 and HSE06 are single points on the r²SCAN+rVV10 structures and lattice, and of those only rev-vdW-DF2 has dispersion. The cell keeps the untreated lattice, so a modified layer can be strained. Energies have no zero-point, thermal or spin–orbit terms, and none is a barrier. Each slab's energy had a search for lower electronic states, spin-polarised ones included (a lighter one in HSE06). Each gas is the lowest of a few shapes, in each functional's own lowest spin, which needn't be the measured ground state.", "starting_surface": "La₃₆O₅₄, over 120.3 Å². The slab was cut from the bulk crystal, with 2 layers of five planes, of which the lowest is held. Its back is bare and relaxed.", "search": "Basin hopping with short anneals, on the learned potentials PET-MAD-XS and PET-MAD-S (1.6), which have no spin, tried 7,119 structures, with the added atoms on the surface, in its bonds and beneath it. From the lowest, 400 more were tried on another learned potential. The lowest structures at a neighbouring coverage (after a further search) and with other added elements were also tried here, first on a learned potential. The structure shown was missed by this coverage's own search, and made from the lowest with another element in the added one's place. The surface's own atoms could move, but none was added or lost. A structure didn't count if a molecule had come off (but for a hydride that hydrogen bonds hold), if two like added atoms had bonded, if one lay among the held atoms, or if it stood over 6 Å above the starting top. DFT calculated 22 of them and relaxed 18, with PET-MAD-S choosing the optimiser's steps. The lowest in this cell needn't be the real surface's form, nor one that it can reach.", "known_errors": "This surface's values haven't been checked against measurements. On elemental metals, r²SCAN+rVV10 overbound 14 measured adatoms by a mean 12% of their bonds (0.41 eV), and RPBE erred by 5%. Against nine measured enthalpies of reactions among main-group gases, the bare electronic energies were off by a mean 2% (0.16 eV) in r²SCAN+rVV10, 8% in RPBE, 5% in rev-vdW-DF2 and 2% in HSE06. Against four of tungsten's fluorides, which also lack spin–orbit coupling, r²SCAN+rVV10 overbound by a mean 7% (0.9 eV). Removal energies haven't been checked against measurements, and aren't etch rates. They can jump by several eV between coverages, with how well the hole heals. Of about 1,600 whose remaining atoms another calculation also reached, a fifth were over 10% lower with the rest in its lowest known form. RPBE's removal energies can be far below the others'. In one test each on Si, TiN and HfO₂, relaxing the slabs in RPBE at its own volume raised them by 1, 5 and 19% (up to 0.65 eV), which closed under a fifth of that difference. A second search, twice as hard and from another seed, ended over 0.05 eV a cell above or below the first in 3 of 78 plain overlayers, and in 33 of 76 rebuilt layers. Those 33 differed by a median 3% of the mean reaction energy (0.04 eV), and four by over 10%. On the same structures and one k-point, VASP differed from our DFT code by a mean 0.7% in both 173 reaction energies (0.01 eV) and 100 removal energies (0.03 eV). Lower structures can still have been missed. A rebuilt layer's shift of levels depends on the structure that its search ended in, which all the methods share. In 76 such layers a second search moved it by a mean 22% (0.24 eV) in r²SCAN+rVV10, and by up to 2 eV, with a change of sign. It moved 78 plain overlayers' shifts by a mean 4%, and seven of those by 0.05 to 0.5 eV.", "lowest_structure_in_r²SCAN+rVV10": "Back bonds broken in the cell: 23. Added atoms that lie beneath a neighbour, other than H on N, O or a halogen: 0. Atoms other than H, N, O, S and halogens that lie over 1.2 Å from the starting places that they best match: 9 La (up to 2.3 Å). With so many moved, another matching of the atoms could give far fewer broken and new bonds. Still whole: 0 of the 4 HCl. New bonds among the surface's own atoms: 10 La–O.", "reaction_energies_eV (negative is downhill)": [{"reaction": "HCl(g) → HCl(surface, split or whole)", "mean_from_the_starting_surface": {"r²SCAN+rVV10": -2.47, "RPBE": -2.05, "rev-vdW-DF2": -2.25, "HSE06": -2.54}, "methods_on_its_sign": "they agree", "mean_from_2_to_4_in_the_cell": {"r²SCAN+rVV10": -2.85, "RPBE": -2.8, "rev-vdW-DF2": -2.69, "HSE06": -3.14}}], "taking_off_an_atom": {"about": "The energy to take one atom of the surface into the gas, alone or with ligands from within 5 Å. PET-MAD-S ranked up to 12 unlike atoms that have enough within that reach, mostly with only their own and the nearest others, and DFT relaxed what the easiest of those left behind. That had no further search, so each value is an upper bound on its reaction's energy in this cell. A lone atom was taken from a modified site. Bonds and moves are net changes, since a like atom can drop into the hole. Only these products were tried.", "from_this_surface": [{"leaves_as": "LaCl₃(g)", "its_unpaired_electrons_in_r²SCAN+rVV10": 0, "energy_eV": {"r²SCAN+rVV10": 8.39, "RPBE": 5.43, "rev-vdW-DF2": 7.69, "HSE06": 7.03}, "methods_on_the_sign": "they agree", "bonds_cut": {"La–O": 4, "La–Cl": 8}, "its_ligands": "It had 1 of its 3 ligands, and took 2 from other atoms.", "atoms_tried": 3, "largest_move_of_the_rest_Å": 2.66}, {"leaves_as": "H₂O(g)", "its_unpaired_electrons_in_r²SCAN+rVV10": 0, "energy_eV": {"r²SCAN+rVV10": 2.54, "RPBE": 1.71, "rev-vdW-DF2": 2.3, "HSE06": 2.2}, "methods_on_the_sign": "they agree", "bonds_cut": {"La–O": 3, "O–H": 1}, "its_ligands": "It had 1 of its 2 ligands, and took 1 from other atoms.", "atoms_tried": 7, "largest_move_of_the_rest_Å": 0.42, "with_the_rest_in_its_lowest_known_form": {"about": "Another calculation reached a lower structure of the remaining atoms, by taking H₂O off the surface with added HCl (4 in the cell), in another structure of that surface. Getting there from this one may take several hops, which weren't calculated.", "energy_eV": {"r²SCAN+rVV10": 1.86, "RPBE": 3.21, "rev-vdW-DF2": 2.0, "HSE06": 2.59}}}]}, "the_modified_layer": {"about": "All in r²SCAN+rVV10, as means over each group. For the surface's own atoms, two numbers are the values before and after the modification. Bonds are judged by distance. A back bond joins two of the starting surface's atoms, other than H and terminal groups, and counts as broken once it's 25% longer or another atom has gone into it. ICOHP (more negative for a stronger covalent bond, and not a bond energy) and the bond order ICOBI come from our DFT code's own, still provisional projection, and compare only between bonds of the same elements. Bader's charges are left out where their basins are in doubt. Löwdin's depend on the projection, and show only trends. An H on an anion can lie near enough to La to count as bonded to it, here and in the removals, which is only a contact.", "added_atoms": [{"atoms": "4 Cl, bonded to 3 La", "height_over_those_Å": 1.95, "Bader_charge_e": -0.79, "Löwdin_charge_e": -0.39, "Cl–La": {"length_Å": 3.023, "range_Å": [2.96, 3.11], "ICOHP_eV": -2.12, "ICOBI": 0.32}}, {"atoms": "4 H, bonded to 1 O", "height_over_those_Å": 0.92, "Bader_charge_e": 0.56, "Löwdin_charge_e": 0.39, "H–O": {"length_Å": 0.963, "ICOHP_eV": -9.4, "ICOBI": 0.83}}], "lowest_and_highest_added_atom_over_the_starting_top_Å": [1.77, 2.17], "mean_distance_to_the_nearest_like_added_atom_Å": {"Cl": 3.92, "H": 3.88}, "the_surface's_atoms": [{"atoms": "6 La, bonded to 1 Cl of the added atoms", "rise_Å": 0.44, "Bader_charge_e": [2.09, 2.09], "change_of_Löwdin_charge_e": -0.07, "back_bonds_an_atom": {"before": 6.0, "kept": 4.3, "broken": 1.7, "new": {"O": 0.8}}, "kept_back_bonds": {"to": "O", "length_Å": [2.506, 2.433], "ICOHP_eV": [-3.45, -3.78], "ICOBI": [0.525, 0.546]}}, {"atoms": "3 La, bonded to 2 Cl of the added atoms", "rise_Å": 0.56, "Bader_charge_e": [2.09, 2.09], "change_of_Löwdin_charge_e": -0.1, "back_bonds_an_atom": {"before": 6.0, "kept": 4.3, "broken": 1.7}, "kept_back_bonds": {"to": "O", "length_Å": [2.52, 2.399], "ICOHP_eV": [-3.34, -4.02], "ICOBI": [0.511, 0.586]}}, {"atoms": "4 O, bonded to 1 H of the added atoms", "rise_Å": 1.13, "Bader_charge_e": [-1.38, -1.33], "change_of_Löwdin_charge_e": -0.06, "back_bonds_an_atom": {"before": 3.0, "kept": 3.0}, "kept_back_bonds": {"to": "La", "length_Å": [2.348, 2.565], "ICOHP_eV": [-4.56, -2.61], "ICOBI": [0.679, 0.346]}}], "broken_back_bonds_in_the_cell": 23}, "levels_eV": {"about": "The edges are the highest filled and lowest empty levels on the mesh, from the vacuum over the top face. The whole slab's are often states of its untreated back, so the upper half's take only levels with a third or more of their weight above about the starting slab's middle, and can jump by 1 eV or more as a level crosses that share. They are a thin slab's, which may be surface states, and aren't the bulk's ionisation energy or electron affinity.", "edges": {"r²SCAN+rVV10": {"before": {"whole_slab": [-5.77, -1.34], "upper_half": [-5.77, -1.35]}, "after": {"whole_slab": [-5.42, -2.29], "upper_half": [-5.74, -2.29]}}, "HSE06": {"before": {"whole_slab": [-6.39, -1.05], "upper_half": [-6.39, -1.05]}, "after": {"whole_slab": [-5.97, -1.96], "upper_half": [-5.98, -1.96]}}}, "rise_of_the_vacuum_level_over_the_held_atoms'_potential": {"r²SCAN+rVV10": -0.38, "RPBE": -0.25, "rev-vdW-DF2": -0.39, "HSE06": -0.46}}, "other_structures": {"others_that_r²SCAN+rVV10_relaxed_to_within_0.01_to_0.2_eV_a_cell": 0, "some_with_other_sites_or_bonds (which needn't be the next lowest)": [{"r²SCAN+rVV10_energy_above_this_one_eV_a_cell": 0.45, "added_atoms": "4 Cl bonded to 3 La; 3 H bonded to 1 O; 1 H bonded to 1 La and 1 O. Broken bonds of the surface's own: 10. New ones: 9."}, {"r²SCAN+rVV10_energy_above_this_one_eV_a_cell": 0.52, "added_atoms": "4 Cl bonded to 3 La; 4 H bonded to 1 O. Broken bonds of the surface's own: 15. New ones: 11."}, {"r²SCAN+rVV10_energy_above_this_one_eV_a_cell": 1.14, "added_atoms": "4 H bonded to 1 O; 2 Cl bonded to 2 La; 2 Cl bonded to 3 La. Broken bonds of the surface's own: 0. New ones: 4."}]}, "structure": {"about": "Relaxed in r²SCAN+rVV10, in Cartesian Å, and without its 54 deepest atoms.", "cell": [[11.786, 0.0, 0.0], [-5.893, 10.207, 0.0], [0.0, 0.0, 30.0]], "added": ["H 5.65 8.23 14.45", "H -0.26 4.78 14.29", "H 10.17 1.30 14.26", "H 5.50 1.49 14.25", "Cl 1.83 7.79 14.19", "Cl 4.11 4.55 14.14", "Cl 1.93 0.95 14.08", "Cl 7.87 4.35 14.04"], "others": ["O 5.74 8.03 13.51", "O 5.77 1.22 13.37", "O -0.10 4.61 13.36", "O 9.91 1.15 13.35", "La 7.80 0.06 12.49", "La 1.92 3.45 12.45", "La 7.69 6.81 12.41", "La 3.91 6.85 12.29", "La 5.84 10.18 11.97", "La -1.93 3.38 11.97", "La 5.87 3.34 11.93", "La 3.94 0.08 11.92", "La 0.01 6.75 11.89", "O 0.10 9.10 11.56", "O -3.88 8.88 11.55", "O -2.21 5.88 11.54", "O 3.72 2.41 11.43", "O 0.23 2.37 11.42", "O 2.15 5.58 11.39", "O 7.83 2.03 11.39", "O 3.65 8.95 11.37", "O 5.86 5.92 11.36", "O 5.87 10.20 9.78", "O -1.96 3.43 9.77", "O 5.90 3.41 9.74", "O 3.94 0.02 9.74", "O -0.01 6.75 9.73", "La -0.10 2.20 8.74", "La 7.86 2.39 8.73", "La -3.93 9.21 8.72", "La -0.12 9.00 8.72", "La 4.04 2.20 8.71", "La -1.87 5.61 8.71", "La 4.02 9.11 8.69", "La 5.87 5.56 8.67", "La 1.88 5.73 8.67"]}, "run_times": ["r²SCAN+rVV10 relaxation of the starting surface in our DFT code, with other functionals' single points (90 atoms): 2,592 s on 16 vCPUs (Intel Xeon).", "r²SCAN+rVV10 relaxations of a gas in our DFT code, with other functionals' single points, 3 runs (2 to 4 atoms): 187 to 800 s each on 8 vCPUs (AMD EPYC, Intel Xeon).", "relaxations with the treatment undone, on the learned potential PET-MAD-S (1.6): 33 s on 16 vCPUs (AMD EPYC 9755).", "HSE06 single points in our DFT code, from r²SCAN+rVV10's states, 2 runs (90 to 98 atoms): 48 to 93 s each on one H100.", "basin hopping on the learned potentials PET-MAD-XS and PET-MAD-S (1.6), 3 runs (98 atoms): 1,764 to 3,368 s each on 16 vCPUs (AMD EPYC, Intel Xeon).", "random changes to structures, with no calculation, 2 runs: 5 to 9 s each on 4 vCPUs (Intel Xeon).", "relaxations with a learned potential, and not DFT, 6 runs (98 atoms): 1 to 22 s each on one shared H100.", "r²SCAN+rVV10 relaxations of a coverage's candidates in our DFT code, with other functionals' single points, 3 runs (98 atoms): 1,067 to 5,627 s each on 16 vCPUs (AMD EPYC 9755, Intel Xeon, Intel Xeon 6975P-C).", "r²SCAN+rVV10 relaxations of the surfaces that products leave behind, in our DFT code, with other functionals' single points (95 atoms): 3,105 s on 16 vCPUs (AMD EPYC 9755)."]}